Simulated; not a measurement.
{"formula": "Sr3Ca3As4P2", "space_group": "P-62m", "property": "Seebeck coefficient against doping and temperature", "of": {"carriers": "holes"}, "method": {"name": "Boltzmann equation at a constant relaxation time, on HSE06's bands with spin–orbit coupling, as our own script fitted them to its levels and r²SCAN's", "program": "The DFT code and BoltzTraP2 26.3.1", "known_error": "In our tests on 16 doped crystals with gaps under 1 eV in r²SCAN, it missed 66 measured coefficients by 20 μV/K in the median, and nine in ten by under 70."}, "notes": ["BoltzTraP2 interpolated the bands from 229 k-points that symmetry leaves distinct, and misses further points near the edges by about 1 meV.", "The undoped values hang on the gap, and the coefficient above all on the assumption that electrons and holes have the same relaxation time. At 300 and 600 K they hold only for a perfect crystal, since a real one's defects can outnumber so few carriers. At 300 K the coefficient can be tens of μV/K off, since the sums count no state over 18 kT from the Fermi level.", "Each mass is that of one parabolic band with as many holes and the same conductivity or Seebeck coefficient. Those are of the holes alone, and count the undoped crystal's own among them.", "The values without an axis are for grains of all orientations side by side.", "While one sign of carrier conducts, the coefficient depends on how the relaxation time changes with energy, and not on its length. The second set of values has scattering in proportion to the density of states, which in doped crystals missed measurements by more, nearly always falling short, and sometimes had the wrong sign.", "Doping only moves the Fermi level in the static crystal's bands, which is crude at 10²¹ per cm³. Phonon drag and polarons are left out, and whether the crystal can be so doped or so heated isn't calculated."], "caution": "Some of these results are doubtful; see the notes after them.", "structure": {"cell": {"a": 7.951, "c": 6.034}, "sites": [["Sr", "3f", 0.3527, 0, 0], ["Ca", "3g", 0.6948, 0, 0.5], ["As", "4h", "1/3", "2/3", 0.2945], ["P", "2e", 0, 0, 0.1931]], "relaxed_in": "r²SCAN+rVV10", "starting_structure": "a calculated one from the Open Quantum Materials Database"}, "values": {"net_doping_per_cm3": [1e+18, 1e+19, 1e+20, 1e+21], "seebeck_coefficient_microvolt_per_K": {"300 K": [411, 221, 84, 29], "600 K": [507, 325, 158, 56], "900 K": [-21, 366, 213, 77]}, "seebeck_coefficient_with_scattering_by_density_of_states_microvolt_per_K": {"300 K": [354, 169, 31, 6], "600 K": [434, 250, 82, 11], "900 K": [-6, 284, 127, 18]}, "seebeck_coefficient_by_axis_microvolt_per_K": {"a": {"300 K": [410, 220, 84, 29], "600 K": [517, 325, 158, 54], "900 K": [425, 389, 212, 72]}, "c": {"300 K": [412, 222, 84, 29], "600 K": [495, 326, 159, 57], "900 K": [-229, 339, 214, 82]}}, "conductivity_over_relaxation_time_1e18_per_ohm_m_s": {"300 K": [0.053, 0.52, 4.7, 35], "600 K": [0.049, 0.48, 4.5, 33], "900 K": [0.14, 0.45, 4.2, 31]}, "conductivity_over_relaxation_time_by_axis_1e18_per_ohm_m_s": {"a": {"300 K": [0.044, 0.43, 3.9, 28], "600 K": [0.04, 0.4, 3.7, 27], "900 K": [0.067, 0.36, 3.4, 25]}, "c": {"300 K": [0.071, 0.7, 6.4, 47], "600 K": [0.067, 0.65, 6.1, 46], "900 K": [0.28, 0.63, 5.7, 43]}}, "undoped_seebeck_coefficient_microvolt_per_K": {"300 K": -491, "600 K": -309, "900 K": -243}, "undoped_seebeck_coefficient_with_scattering_by_density_of_states_microvolt_per_K": {"300 K": -454, "600 K": -255, "900 K": -192}, "undoped_seebeck_coefficient_by_axis_microvolt_per_K": {"a": {"300 K": 518, "600 K": 358, "900 K": 321}, "c": {"300 K": -813, "600 K": -503, "900 K": -396}}, "undoped_conductivity_over_relaxation_time_1e18_per_ohm_m_s": {"300 K": 6e-06, "600 K": 0.0096, "900 K": 0.15}, "undoped_conductivity_over_relaxation_time_by_axis_1e18_per_ohm_m_s": {"a": {"300 K": 2.2e-06, "600 K": 0.0033, "900 K": 0.049}, "c": {"300 K": 1.4e-05, "600 K": 0.022, "900 K": 0.36}}, "undoped_carriers_of_each_sign_per_cm3": {"300 K": 34000000000000.0, "600 K": 5.9e+16, "900 K": 1e+18}, "fermi_level_below_the_valence_band_top_eV": {"300 K": [-0.06, 0.01, 0.13, 0.42], "600 K": [-0.18, -0.05, 0.11, 0.41], "900 K": [-0.29, -0.14, 0.06, 0.39]}, "conductivity_mass_in_electron_masses": {"300 K": [0.53, 0.54, 0.59, 0.82], "600 K": [0.58, 0.59, 0.63, 0.85], "900 K": [0.64, 0.64, 0.68, 0.91]}, "seebeck_mass_in_electron_masses": {"300 K": [0.53, 0.53, 0.64, 0.98], "600 K": [0.61, 0.62, 0.71, 0.94], "900 K": [0.71, 0.72, 0.77, 0.89]}, "highest_power_factor_over_relaxation_time_1e10_W_per_m_K2_s": {"300 K": 4.0, "600 K": 13, "900 K": 23}, "doping_at_that_power_factor_per_cm3": {"300 K": 3e+20, "600 K": 3e+20, "900 K": 4e+20}, "seebeck_coefficient_at_that_power_factor_microvolt_per_K": {"300 K": 59, "600 K": 100, "900 K": 131}, "with_a_coefficient_of_at_least_100_microvolt_per_K": {"highest_power_factor_over_relaxation_time_1e10_W_per_m_K2_s": {"300 K": 3.2}, "doping_at_that_power_factor_per_cm3": {"300 K": 7e+19}, "seebeck_coefficient_at_that_power_factor_microvolt_per_K": {"300 K": 100}}, "gap_of_these_bands_eV": 0.65}, "ground_state": {"method": "r²SCAN+rVV10", "program": "dft", "energy_above_hull_meV_per_atom": 18, "magnetic_order": "none"}, "notes_on_the_results": {"notes": ["The bands are r²SCAN's, corrected by a fit to HSE06's own levels at 36 k-points. Near the edges the fit misses a point that is left out of it by about 4 meV, on average.", "The bands have a gap of 0.65 eV, against a gap of 0.35 eV in r²SCAN with spin–orbit coupling.", "Within 0.3 eV of their top, the valence bands have maxima at Γ (one valley) and at Γ (one valley, 0.15 eV lower).", "The undoped crystal's own electrons and holes change the coefficient by 10 μV/K or more up to 10¹⁸ per cm³ at 600 K and up to 10¹⁹ at 900 K, and the second set's often at heavier doping and lower temperature too. Those values, of which some even have their sign reversed, hang on the gap, and on giving electrons and holes the same relaxation time.", "The highest power factor is sought among the dopings of 10¹⁷ to 10²¹ per cm³ that give the coefficient the carriers' own sign, and leave the Fermi level within 0.5 eV of the gap. At 300 K its coefficient is under 100 μV/K in size, so the carriers' own conduction of heat would leave a poor thermoelectric.", "The remaining notes are on the crystal's structure and ground state.", "In r²SCAN+rVV10, a gap as narrow as this crystal's is often half the real one, or less."]}, "run_times": {"this_property": ["r²SCAN single point, 2 runs (12 atoms): 14 s (36 k-points) and 18 s (150 k-points) on 4 vCPUs (AMD EPYC).", "r²SCAN single point with band energies (12 atoms, 80 k-points, bands at 64 k-points): 14 s on 16 vCPUs (AMD EPYC).", "r²SCAN single point with band energies (12 atoms, 80 k-points, bands at 6 k-points): 15 s on 4 vCPUs (AMD EPYC).", "r²SCAN+SOC single point with band energies, 8 runs (12 atoms, 80 k-points): from 8 s (bands at 3 k-points) to 94 s (bands at 87 k-points) on 16 vCPUs, summing to 5.3 min.", "Gaussian-process model of a hybrid's correction to the bands, 3 runs: 1 to 4 s each on 4 vCPUs (AMD EPYC), summing to 7 s.", "HSE06+SOC single point with band energies, 4 runs (12 atoms, 3×3×3 k-mesh, light settings): from 2.7 min (bands at 9 k-points) to 5.7 min (bands at 6 k-points) on 32 vCPUs (Intel Xeon), summing to 16 min.", "BoltzTraP2, band interpolation and Boltzmann transport (12 atoms, 16 bands, 229 irreducible k-points): 16 s on 4 vCPUs (AMD EPYC).", "BoltzTraP2, band interpolation and search for valleys (12 atoms, 16 bands, 229 irreducible k-points): 12 s on 4 vCPUs (AMD EPYC).", "Together these used 10 vCPU-hours."]}}